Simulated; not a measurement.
{"formula": "NaAu(CN3S2)2·3H2O", "space_group": "P-1", "property": "electric field gradients and quadrupole couplings", "method": {"name": "r²SCAN+rVV10", "program": "dft", "known_error": "These runs use's own PAW data, which differ from the ground state's."}, "notes": ["The gradients are for atoms at rest. Vzz is the tensor's principal value of largest size. A coupling is the size of eQVzz/h, for the isotope's tabulated quadrupole moment Q (Stone, IAEA, INDC(NDS)-0833, 2021). A site's number counts its element's sites in the structure's order.", "Spin–orbit coupling is left out, which can move the gradients at and beside Au. In our tests it moved some heavy elements' by next to nothing, and Bi's in Bi₂Se₃ by over half.", "Our tests had no ²H, and no ¹⁴N in a molecule. Where water or a CH₃, NH₃ or NH₄ group turns, a measured coupling is an average, and can be far smaller.", "The remaining notes are on the crystal's structure and ground state.", "In our tests on compounds of Rh, Ir, Pd, Pt or Au with oxygen or a halogen, the gap in r²SCAN+rVV10 was typically 30 to 50% narrower than HSE06's, which may itself be too wide."], "caution": "Some of these results are doubtful; see the notes after them.", "values": {"sites": {"Na": {"Vzz_1e21_V_per_m2": -0.39, "asymmetry": 0.99, "isotope": "23Na", "quadrupole_coupling_size_MHz": 0.983, "highest_NQR_line_MHz": 0.567}, "Au": {"Vzz_1e21_V_per_m2": -51.9, "asymmetry": 0.25, "Vzz_axis": "along c (towards a neighbouring S)", "isotope": "197Au", "quadrupole_coupling_size_MHz": 686, "highest_NQR_line_MHz": 347}, "C1": {"Vzz_1e21_V_per_m2": 2.05, "asymmetry": 0.86}, "C2": {"Vzz_1e21_V_per_m2": 1.96, "asymmetry": 0.82}, "O1": {"Vzz_1e21_V_per_m2": -13.9, "asymmetry": 0.85, "isotope": "17O", "quadrupole_coupling_size_MHz": 8.63, "highest_NQR_line_MHz": 2.34}, "O2": {"Vzz_1e21_V_per_m2": -13.2, "asymmetry": 0.92, "isotope": "17O", "quadrupole_coupling_size_MHz": 8.18, "highest_NQR_line_MHz": 2.19}, "O3": {"Vzz_1e21_V_per_m2": -13.7, "asymmetry": 0.82, "isotope": "17O", "quadrupole_coupling_size_MHz": 8.46, "highest_NQR_line_MHz": 2.3}, "N1": {"Vzz_1e21_V_per_m2": -6.99, "asymmetry": 0.93, "isotope": "14N", "quadrupole_coupling_size_MHz": 3.45, "highest_NQR_line_MHz": 3.39}, "N2": {"Vzz_1e21_V_per_m2": -7.97, "asymmetry": 0.7, "isotope": "14N", "quadrupole_coupling_size_MHz": 3.94, "highest_NQR_line_MHz": 3.65}, "N3": {"Vzz_1e21_V_per_m2": -9.63, "asymmetry": 0.21, "isotope": "14N", "quadrupole_coupling_size_MHz": 4.76, "highest_NQR_line_MHz": 3.82}, "N4": {"Vzz_1e21_V_per_m2": -9.98, "asymmetry": 0.17, "isotope": "14N", "quadrupole_coupling_size_MHz": 4.93, "highest_NQR_line_MHz": 3.91}, "N5": {"Vzz_1e21_V_per_m2": -7.92, "asymmetry": 0.68, "isotope": "14N", "quadrupole_coupling_size_MHz": 3.91, "highest_NQR_line_MHz": 3.6}, "N6": {"Vzz_1e21_V_per_m2": -8.09, "asymmetry": 0.66, "isotope": "14N", "quadrupole_coupling_size_MHz": 4.0, "highest_NQR_line_MHz": 3.66}, "H1": {"Vzz_1e21_V_per_m2": 2.89, "asymmetry": 0.15, "isotope": "2H", "quadrupole_coupling_size_MHz": 0.2, "highest_NQR_line_MHz": 0.157}, "H2": {"Vzz_1e21_V_per_m2": 3.32, "asymmetry": 0.13, "isotope": "2H", "quadrupole_coupling_size_MHz": 0.229, "highest_NQR_line_MHz": 0.179}, "H3": {"Vzz_1e21_V_per_m2": 3.95, "asymmetry": 0.12, "isotope": "2H", "quadrupole_coupling_size_MHz": 0.273, "highest_NQR_line_MHz": 0.212}, "H4": {"Vzz_1e21_V_per_m2": 3.55, "asymmetry": 0.14, "isotope": "2H", "quadrupole_coupling_size_MHz": 0.245, "highest_NQR_line_MHz": 0.192}, "H5": {"Vzz_1e21_V_per_m2": 3.71, "asymmetry": 0.11, "isotope": "2H", "quadrupole_coupling_size_MHz": 0.256, "highest_NQR_line_MHz": 0.199}, "H6": {"Vzz_1e21_V_per_m2": 4.12, "asymmetry": 0.09, "isotope": "2H", "quadrupole_coupling_size_MHz": 0.285, "highest_NQR_line_MHz": 0.22}, "S1": {"Vzz_1e21_V_per_m2": 18.6, "asymmetry": 0.58, "isotope": "33S", "quadrupole_coupling_size_MHz": 31.2, "highest_NQR_line_MHz": 16.5}, "S2": {"Vzz_1e21_V_per_m2": 18.9, "asymmetry": 0.44, "isotope": "33S", "quadrupole_coupling_size_MHz": 31.7, "highest_NQR_line_MHz": 16.4}, "S3": {"Vzz_1e21_V_per_m2": 19.0, "asymmetry": 0.5, "isotope": "33S", "quadrupole_coupling_size_MHz": 31.9, "highest_NQR_line_MHz": 16.6}, "S4": {"Vzz_1e21_V_per_m2": 18.3, "asymmetry": 0.51, "isotope": "33S", "quadrupole_coupling_size_MHz": 30.8, "highest_NQR_line_MHz": 16.0}}}, "structure": {"cell": {"a": 3.647, "b": 12.289, "c": 13.911, "alpha": 101.39, "beta": 92.59, "gamma": 98.99}, "sites": [["Na", "2i", 0.2148, 0.2835, 0.3777], ["Au", "2i", 0.184, 0.3887, 0.9683], ["C", "2i", 0.0442, 0.7319, 0.2565], ["C", "2i", 0.2518, 0.2395, 0.1262], ["O", "2i", 0.2186, 0.5914, 0.6453], ["O", "2i", 0.338, 0.3796, 0.5461], ["O", "2i", 0.3411, 0.8377, 0.5923], ["N", "2i", 0.1168, 0.7541, 0.3546], ["N", "2i", 0.2641, 0.1956, 0.2065], ["N", "2i", 0.3124, 0.8568, 0.3885], ["N", "2i", 0.3548, 0.0927, 0.1863], ["N", "2i", 0.3989, 0.9169, 0.3253], ["N", "2i", 0.4113, 0.0535, 0.0972], ["H", "2i", 0.1802, 0.328, 0.5798], ["H", "2i", 0.2554, 0.5183, 0.6075], ["H", "2i", 0.2126, 0.5811, 0.7125], ["H", "2i", 0.353, 0.8598, 0.5289], ["H", "2i", 0.4093, 0.9087, 0.6396], ["H", "2i", 0.4118, 0.6221, 0.429], ["S", "2i", 0.1504, 0.3713, 0.1296], ["S", "2i", 0.2131, 0.3923, 0.804], ["S", "2i", 0.2303, 0.846, 0.2108], ["S", "2i", 0.3523, 0.1475, 0.026]], "relaxed_in": "r²SCAN+rVV10", "starting_structure": "a measured one from the Crystallography Open Database"}, "ground_state": {"method": "r²SCAN+rVV10", "program": "dft", "energy_above_hull_meV_per_atom": 243, "magnetic_order": "none"}, "notes_on_the_results": {"notes": ["By Löwdin's projections in the DFT code, Au's d orbitals hold 9.67 electrons, and dxy + dx²−y² − (dxz + dyz)/2 − dz² is +0.26, with z along the axis of Vzz. These counts move charge from anions to cations, so they compare only between sites with like neighbours, and to about 0.03 electron. A positive imbalance makes Vzz more positive, but uneven p orbitals, which aren't counted, often outweigh it.", "The gradient at Au is less sure than the known error says. Those of linear gold(I) were 11 to 38% too small, and those of square-planar gold(III) up to 1.9 mm/s off, most of all where the measured one is near zero.", "Where the asymmetry is near 1, Vzz's sign and axis say little."]}, "run_times": {"this_property": ["r²SCAN+rVV10 single point with electric field gradients (46 atoms, 80 k-points): 2.1 min on 4 vCPUs (Intel Xeon).", "r²SCAN+rVV10 single point (46 atoms, 80 k-points): 55 s on 16 vCPUs (AMD EPYC).", "Together these used 23 vCPU-minutes."]}}